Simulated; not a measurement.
{"formula": "YBi2InO6", "space_group": "P2_1/c", "property": "Bader charges", "method": {"name": "r²SCAN, with Bader's analysis of the density", "program": "our DFT code", "known_error": "In our tests on over 100 crystals, our DFT code's and VASP's mean charges of an element differed by 0.01 e in the median, and by about 0.3 e at most, in perchlorates, where our DFT code's match a calculation with all the electrons."}, "notes": ["A Bader charge is not an oxidation state: in a salt it's usually smaller, and in an alloy it also counts how the atoms share the space.", "Our own script averages the atoms' charges, and gives any maximum of the density on a bond between two like atoms of a non-metal or metalloid to those atoms.", "The values leave out spin–orbit coupling.", "The remaining notes are on the crystal's structure and ground state.", "With spin–orbit coupling a gap in r²SCAN is usually too narrow, so it needn't be nearer the real one than the gap without."], "values": {"mean_charges_e": {"Y": 2.23, "Bi": 1.87, "In": 1.96, "O": -1.32}, "mean_basin_volumes_Å3": {"Y": 12.2, "Bi": 18.1, "In": 11.7, "O": 13.9}}, "structure": {"cell": {"a": 5.666, "b": 6.14, "c": 10.007, "beta": 124.36}, "sites": [["Y", "2a", 0, 0, 0], ["Bi", "4e", 0.2351, 0.0351, 0.7475], ["In", "2d", 0.5, 0, 0.5], ["O", "4e", 0.1117, 0.1774, 0.4399], ["O", "4e", 0.2729, 0.6872, 0.4354], ["O", "4e", 0.3957, 0.0491, 0.2554]], "relaxed_in": "r²SCAN", "starting_structure": "a calculated one from the Alexandria database"}, "ground_state": {"method": "r²SCAN", "program": "our DFT code", "energy_above_hull_meV_per_atom": 57, "magnetic_order": "none"}, "notes_on_the_results": {"notes": ["The remaining notes are on the crystal's structure and ground state.", "Without spin–orbit coupling, a wide gap in r²SCAN of an oxide of Bi is typically within about 10% of the measured edge of absorption."]}, "run_times": {"this_property": ["Our DFT code, r²SCAN single point with Bader charges (20 atoms, 140 k-points): 13 s on 16 vCPUs (AMD EPYC)."]}}